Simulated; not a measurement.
{"formula": "TlSrPuCl6", "space_group": "P-31c", "property": "magnetic ground state among collinear orders", "method": {"name": "r²SCAN+U (U = 1 eV on Pu)", "program": "dft", "known_error": "Our tests don't give its error for the magnetic order of a compound of Np or Pu, and it can choose the wrong order, or give one to a crystal that really has none."}, "notes": ["The moments are spins alone, and a site's is that within a sphere whose radius is about 0.4 of its atom's shortest bond.", "The values with spin–orbit coupling rest on a further run, with no atom moved and the spins started along c. All the others leave it out. A small change in an actinide's spin doesn't show that the coupling matters little.", "The moments on plutonium are the spins alone, without the orbital moment, which opposes the spin and is usually as large or larger. The real moments on plutonium, and their order, may be quite different, or they may vanish. With five 5f electrons plutonium's real moment is about 1 μB at most, and with six it is zero, so a larger spin here doesn't mean a larger real moment.", "With spin–orbit coupling a gap in r²SCAN+U is usually too narrow, so it needn't be nearer the real one than the gap without."], "caution": "Some of these results are doubtful; see the notes after them.", "structure": {"cell": {"a": 7.465, "c": 12.991}, "sites": [["Tl", "2b", 0, 0, 0], ["Sr", "2c", "1/3", "2/3", 0.25], ["Pu", "2d", "2/3", "1/3", 0.25], ["Cl", "12i", 0.016, 0.373, 0.6336]], "relaxed_in": "r²SCAN+U (U = 1 eV on Pu)", "starting_structure": "a calculated one from the Alexandria database"}, "values": {"magnetic_order": "ferromagnetic", "kind_of_order_is_decided_in_this_method": false, "net_moment_μB_per_formula_unit": 5.0, "magnetisation_T": 0.19, "site_moments_μB": {"Pu": 4.72}, "with_spin_orbit": {"sizes_of_spin_moments_μB": {"Pu": 4.56}, "net_spin_moment_μB_per_formula_unit": 4.86}, "without_it_on_the_same_k_points": {"sizes_of_spin_moments_μB": {"Pu": 4.72}, "net_spin_moment_μB_per_formula_unit": 5.0}, "list_of_orders": [{"order": "parallel spins", "energy_meV_per_magnetic_atom": 0}, {"order": "spins opposed in none of the Pu–Pu pairs at 7.45 Å and half at 7.78 Å", "energy_meV_per_magnetic_atom": 0.0}, {"order": "spins opposed in none of the Pu–Pu pairs at 7.45 Å and all at 7.78 Å", "energy_meV_per_magnetic_atom": 0.0}, {"order": "spins opposed in half of the Pu–Pu pairs at 7.45 Å and all at 7.78 Å", "energy_meV_per_magnetic_atom": 0.0}, {"order": "spins opposed in all of the Pu–Pu pairs at 7.45 Å and none at 7.78 Å", "energy_meV_per_magnetic_atom": 0.1}]}, "ground_state": {"method": "r²SCAN+U", "program": "dft", "energy_above_hull_meV_per_atom": 51}, "notes_on_the_results": {"notes": ["By their coarse meshes of k-points, the list's energies can be several meV off.", "The magnetic order is undecided, since the lowest states are too close to rank with confidence. One of them has opposed spins and no net moment, and the values are for another. The spins lie 7.5 Å or more apart and hardly couple, so they would be paramagnetic at all but the lowest temperatures.", "This is the lowest state found from nine collinear starts. The list's distances and energies, per Pu, are from rougher runs with fewer k-points, on the structure relaxed from parallel spins. The list leaves out further states, from 0.0 up.", "An order of the f orbitals strains the crystal by up to 0.4% and shifts atoms by up to 0.02 Å, which is averaged out in the structure that is given.", "The electrons with a U may settle in several states, and this is the lowest that a search found in this cell. The orbitals with a U have less symmetry than the starting structure, and the atoms were free to follow. A run that starts from free atoms' orbitals, with high parallel spins, ends instead in a metal. That lies 57 meV per atom above the lowest state that a search of the orbitals finds, with both on a starting guess that a learned potential had relaxed and DFT hadn't."]}}